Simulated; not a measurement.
{"formula": "Pd8Te", "space_group": "I4/mmm", "property": "dilute substitutional solute", "of": {"solute": "Si"}, "method": {"name": "r²SCAN supercell, relaxed in a fixed cell and corrected for its strain", "program": "dft", "known_error": "In pure non-magnetic metals, plain r²SCAN missed 22 measured heats of solution by 0.13 eV on average and up to 0.5, 32 changes of volume by 0.6 Å³ and up to 3.8, with transition metals' the worst, and 18 bindings with a vacancy by 0.07 eV and up to 0.2, and all three heats at saturation were 0.3 to 0.7 eV too high; no compound was checked."}, "notes": ["One atom of Si took the place of one of Te or Pd in a supercell of 54 atoms that repeats every 9.3 Å, and the atoms were relaxed in the fixed cell. Each of three unlike sites was calculated.", "An element's sites are numbered in the order in which the structure lists them.", "The values leave out spin–orbit coupling."], "caution": "Some of these results are doubtful; see the notes after them.", "structure": {"cell": {"a": 8.32, "c": 4.049}, "sites": [["Pd", "8h", 0.3314, 0.3314, 0], ["Pd", "8i", 0.3343, 0, 0], ["Te", "2a", 0, 0, 0]], "relaxed_in": "r²SCAN", "starting_structure": "a calculated one from the Alexandria database"}, "values": {"replaces": "Te", "heat_of_solution_from_its_element_eV": -1.76, "chemical_potential_of_the_replaced_atom_for_that_heat_from_its_element_eV": -1.25, "heat_of_solution_at_saturation_eV": 0.72, "change_of_volume_Å3_per_solute_atom": -4.6}, "ground_state": {"method": "r²SCAN", "program": "dft", "energy_above_hull_meV_per_atom": 12, "magnetic_order": "none"}, "notes_on_the_results": {"notes": ["Its heat of solution on Te is −1.76 eV, counted from Si (space group Fd-3m), so dissolving it gives off heat. That is for the growth of the host that favours the solute most, with a chemical potential, counted from the element at 0 K, of −1.25 eV for Te, in equilibrium with elemental Pd and solid Pd₅Te (structure by analogy). The heat would be −1.39 eV on Pd2 and −1.37 eV on Pd1, in the growth that favours each. At saturation the heat on Te is 0.72 eV, with chemical potentials, counted from the elements at 0 K, of −2.48 eV for Si and −1.25 eV for Te, in equilibrium with elemental Pd, solid Pd₅Te (structure by analogy) and solid Pd₉Si₂ from the Materials Project. That heat depends on how stable solid Pd₅Te really is, for which only a predicted structure was used. The higher the heat at saturation, the less dissolves.", "With the Si on Te, relaxing moves the nearest atoms: 12 Pd by between 0.40 Å inwards and 0.11 Å outwards. The Si ends 0.60 Å off the site, and as nearest neighbours has 8 Pd at 2.46 to 2.52 Å. By the cell's stress and the host's bulk modulus, each atom of Si would shrink the crystal by 4.6 Å³, or 29% of a mean atom's volume. One Pd lies 6.4 Å away, about as far as the supercell reaches, yet its bond to one Te, which is 4.0 Å from the defect, goes from 2.85 to 3.04 Å. So the distortion may be that of the defect and its copies together, and a lone one's may differ. This state has no moments, and no run started with one on the solute.", "On Pd2 the Si would change the volume by +0.7 Å³, and has 11 Pd at 2.36 to 3.10 Å and 1 Te at 3.49 Å. On Pd1 it would change the volume by +2.4 Å³, ends 0.60 Å off the site, and has 8 Pd at 2.41 to 2.57 Å.", "No site between the atoms was calculated. Each cell was relaxed again after the Si had been pushed 0.3 Å off its place, so that no symmetry could hold it. That lowered the cell's energy by 0.09 eV for the lone Si on Te, and the results above are for that form. A lower form may still have been missed. Zero-point motion and the entropy of vibrations are left out."]}, "run_times": {"this_property": ["Choice of a supercell: 2 s on 16 vCPUs (AMD EPYC).", "r²SCAN single point (9 atoms, 1,050 k-points): 77 s on 4 vCPUs (AMD EPYC 9R45).", "r²SCAN single point, 12 runs: from 61 s (9 atoms, 1,050 k-points) to 9.0 min (54 atoms, 175 k-points) on 16 vCPUs (Intel Xeon), summing to 46 min.", "r²SCAN relaxation in a fixed cell, 10 runs (54 atoms, 24 k-points): from 49 s (4 steps) to 2.8 min (7 steps) on 16 vCPUs, summing to 17 min.", "Together these used 17 vCPU-hours.", "Its runs, timed or not, include those on the perfect crystal, but not any shared ones behind its elements' energies and its competing phases."]}}